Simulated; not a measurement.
{"material": "amorphous SiO₂/largely crystalline HfO₂ with an oxide layer of 75% Sc and 25% Mg", "family": "dipole layers between amorphous silica and largely crystalline hafnia", "design": {"dopant": "Mg", "codopant": "Sc", "share": 75}, "added_cations_1e14_per_cm2": {"Mg": 1.81, "Sc": 5.44}, "method": "Learned potentials made this structure. NEP89 quenched the two films, and PET-MAD relaxed them, and then, with every mass set to 25 u, melted the middle of the stack at 5000 K, held it at 3200 K for 4.5 ps, cooled it to 1400 K in 9 ps and then to 100 K, and relaxed it. r²SCAN at 500 eV (PAW, Γ point, dipole correction) then relaxed it for up to 12 steps, towards 0.12 eV/Å. Atoms tagged 0 stayed where the potentials put them, and those tagged 2 moved as one body. The undoped stacks' and crystalline oxides' values were calculated beforehand in the DFT code, with the same PAW files. A threshold shift is the vacuum step of a blank, which is the same stack with a layer of HfO₂, less this stack's.", "check_against_measurements": "This method missed its check: for six elements, differences between mean shifts were 0.32 V off, where 0.25 was allowed and predicting no change gives 0.44. That supports a large change's direction, and not its size. The other quantities are unchecked. Measured with Sc alone, in other stacks: −0.05 V for a whole film of its oxide, with fixed charge taken out (Adachi et al., ECS Transactions 11(4), 157, 2007).", "limits": "There is no silicon channel, gate metal or fixed charge, and the layer was put at the interface by hand. The potentials have no explicit long-range electrostatics. PET-MAD's energies favour large dipoles more than r²SCAN's do, so it probably exaggerates differences between layers. The slab's free faces can set its gap. The melt's height is fixed by an assumed volume for each oxide, which the added thickness mostly repeats.", "note": "This is one small glass. Its step scatters from glass to glass by 0.6 to 1.2 V, depending on the layer, so only the mean of many is a prediction. A state's shares are as the DFT code divides it among the atoms, and another division would give other shares.", "zero_of_the_shifts": "The blank only adds HfO₂ to HfO₂, which should shift nothing, yet its vacuum step lies 0.26 ± 0.05 V from that of the stack with no layer, for an unknown cause. So the zero of these shifts is unsure by about that much, and those from the blank were mostly more negative than the measured ones. This layer's mean shift is negative from the blank and positive from the stack with no layer, so the calculation doesn't show which way it moves a threshold.", "threshold_shift_of_all_cells_V": {"mean": -0.183, "standard_error": 0.07, "cells": 128, "mean_from_the_stack_with_no_layer": 0.082}, "r2SCAN": {"vacuum_step_hafnia_less_silica_eV": -1.494, "slab_gap_eV": 4.098, "highest_filled_state_shares": {"O": 0.94, "Si": 0.03, "Hf": 0.0, "Sc": 0.0, "Mg": 0.02}, "lowest_empty_state_shares": {"O": 0.37, "Si": 0.0, "Hf": 0.53, "Sc": 0.09, "Mg": 0.0}, "threshold_shift_V": -0.076, "largest_force_left_eV_per_angstrom": 0.089, "dopants": {"Mg": {"effective_coordination_number": 4.12, "oxygen_bond_angstrom": 2.011, "share_of_its_oxygens_on_Si": 0.89, "share_of_its_oxygens_on_Hf": 0.22}, "Sc": {"effective_coordination_number": 4.58, "oxygen_bond_angstrom": 2.061, "share_of_its_oxygens_on_Si": 0.48, "share_of_its_oxygens_on_Hf": 0.6}}, "Si_O_Si_bridges": 40, "oxygens_on_one_Si": 16, "O_O_bonds": 0}, "structure_from_the_learned_potentials": {"cell_angstrom": [10.5, 10.5, 29.0], "elements": "O Si Si O O Si Si O O Si O O O O O O Si Si O O O O O Si O O O O O Si O O Si Si Si O O O O O Si O Si O O Si O Si O O O O O O Si Si Si O Si O Si O O O O O Si Si Si O O O O O O O Hf O O Hf Hf O Hf O Hf O O Hf O O O Hf O O Hf O Hf O O Hf O O O O Hf O O O Hf Hf O O O Hf O Hf O Hf O O O Hf O Hf O Hf O O O Hf O O Hf O O Hf O Hf O O O Hf O O O Sc O Sc Sc O Mg O O Sc O O Mg Sc O Sc O O O", "tags": "0111011010010010000011001111000001011000110100110100011000110100110110001221211212112121121222211112112222122112222121112112211212111221221121221111111111111111111", "positions_angstrom": [[3.617, 1.126, 7.593], [2.539, 10.331, 14.582], [10.188, 1.891, 12.116], [8.199, 0.075, 10.699], [2.63, 7.328, 5.766], [6.699, 4.781, 11.155], [2.024, 5.098, 16.111], [6.095, 4.151, 6.004], [6.448, 4.605, 12.702], [1.507, 3.139, 6.389], [9.418, 0.23, 6.22], [1.886, 8.298, 10.123], [2.141, 4.634, 6.15], [0.182, 6.115, 6.212], [6.222, 3.349, 10.44], [10.441, 2.784, 6.057], [6.279, 2.517, 6.194], [1.749, 6.162, 6.542], [7.219, 9.412, 7.072], [8.988, 1.961, 8.143], [3.18, 10.181, 12.981], [1.337, 9.263, 14.686], [2.459, 2.173, 5.492], [8.832, 9.543, 7.173], [8.652, 5.096, 14.302], [4.515, 8.334, 11.366], [8.312, 7.862, 10.64], [2.066, 7.761, 12.52], [9.32, 8.074, 6.777], [2.61, 7.685, 8.862], [4.846, 8.746, 6.533], [6.202, 2.205, 7.793], [6.778, 5.261, 6.994], [8.764, 9.227, 11.446], [9.443, 6.507, 7.148], [10.081, 1.664, 10.483], [7.432, 2.696, 14.502], [1.699, 2.822, 7.984], [9.465, 6.393, 8.78], [7.808, 2.2, 5.742], [0.923, 7.923, 11.331], [5.88, 6.148, 10.741], [3.26, 8.761, 6.31], [0.025, 6.578, 11.194], [5.09, 1.649, 5.477], [9.194, 1.832, 6.518], [2.981, 1.576, 10.037], [3.55, 8.578, 12.634], [9.324, 9.931, 8.672], [8.26, 5.214, 10.847], [3.969, 6.852, 9.176], [2.619, 8.9, 7.788], [6.53, 4.688, 8.494], [10.427, 9.169, 11.472], [8.84, 3.507, 14.152], [3.077, 2.262, 8.62], [6.088, 8.315, 7.439], [6.265, 6.781, 6.949], [9.109, 6.475, 10.333], [3.643, 3.038, 13.147], [3.602, 1.123, 5.962], [1.494, 5.296, 14.585], [8.343, 5.433, 6.649], [1.749, 6.509, 8.15], [9.86, 0.647, 13.082], [8.404, 8.839, 12.992], [5.746, 3.326, 8.871], [9.119, 0.862, 9.461], [5.157, 7.42, 10.129], [5.972, 8.356, 9.072], [3.092, 10.142, 5.46], [4.138, 3.494, 8.72], [1.308, 9.627, 19.86], [0.27, 8.033, 21.517], [0.319, 9.784, 23.472], [5.343, 7.363, 17.384], [1.685, 9.782, 21.997], [9.698, 7.634, 15.09], [9.99, 2.977, 15.207], [6.934, 2.775, 22.015], [10.492, 7.975, 19.462], [5.523, 1.03, 21.527], [6.822, 1.116, 15.629], [6.202, 10.137, 14.41], [9.526, 4.526, 23.107], [3.665, 5.24, 18.909], [8.378, 9.78, 23.537], [4.913, 3.742, 19.369], [4.039, 2.238, 18.457], [8.045, 4.525, 21.729], [9.568, 6.036, 19.346], [6.934, 6.276, 22.015], [3.121, 9.78, 23.531], [8.38, 6.28, 23.537], [1.685, 2.781, 21.994], [6.899, 9.616, 19.739], [2.867, 6.959, 18.33], [6.293, 9.945, 16.995], [1.536, 2.88, 19.895], [6.937, 9.777, 22.011], [9.611, 0.678, 18.793], [5.053, 2.032, 15.647], [5.564, 2.776, 23.488], [5.518, 4.525, 21.529], [1.684, 6.282, 21.997], [2.8, 8.033, 21.713], [0.98, 7.758, 17.771], [8.048, 8.027, 21.724], [9.524, 8.028, 23.107], [7.895, 4.674, 18.98], [6.783, 6.294, 19.851], [5.52, 8.021, 21.528], [8.378, 2.775, 23.54], [9.526, 1.029, 23.106], [5.565, 6.274, 23.488], [6.216, 5.817, 16.433], [0.268, 4.531, 21.516], [7.976, 10.238, 18.11], [5.097, 4.945, 15.186], [8.941, 0.135, 15.977], [0.321, 2.782, 23.473], [5.359, 8.842, 15.536], [6.845, 3.15, 19.909], [4.267, 4.53, 23.109], [5.563, 9.778, 23.478], [3.312, 1.779, 16.676], [0.9, 5.153, 17.309], [2.802, 1.03, 21.711], [8.151, 5.611, 17.106], [4.267, 8.029, 23.109], [2.684, 3.621, 16.095], [6.734, 7.364, 15.123], [0.914, 0.998, 19.363], [2.798, 4.534, 21.713], [0.32, 6.28, 23.474], [5.771, 8.001, 19.371], [0.273, 1.035, 21.515], [4.268, 1.028, 23.108], [3.603, 10.127, 15.828], [2.138, 1.366, 14.817], [8.051, 1.028, 21.72], [0.581, 4.58, 19.301], [3.122, 2.781, 23.524], [3.121, 6.283, 23.528], [3.989, 8.008, 14.078], [9.707, 1.978, 16.935], [9.262, 3.141, 12.618], [8.229, 6.944, 13.916], [9.782, 9.712, 14.415], [1.337, 1.424, 17.463], [2.017, 7.307, 14.578], [8.958, 8.417, 18.146], [9.56, 3.492, 18.591], [9.743, 6.826, 16.885], [7.689, 1.709, 17.379], [2.872, 6.485, 16.309], [2.985, 1.687, 11.861], [5.397, 3.514, 13.978], [1.516, 6.433, 19.87], [1.884, 3.258, 14.01], [6.084, 4.435, 17.93], [1.214, 2.371, 12.36], [3.867, 8.347, 19.239]]}, "structure_after_r2SCAN": {"cell_angstrom": [10.5, 10.5, 29.0], "elements": "O Si Si O O Si Si O O Si O O O O O O Si Si O O O O O Si O O O O O Si O O Si Si Si O O O O O Si O Si O O Si O Si O O O O O O Si Si Si O Si O Si O O O O O Si Si Si O O O O O O O Hf O O Hf Hf O Hf O Hf O O Hf O O O Hf O O Hf O Hf O O Hf O O O O Hf O O O Hf Hf O O O Hf O Hf O Hf O O O Hf O Hf O Hf O O O Hf O O Hf O O Hf O Hf O O O Hf O O O Sc O Sc Sc O Mg O O Sc O O Mg Sc O Sc O O O", "tags": "0111011010010010000011001111000001011000110100110100011000110100110110001221211212112121121222211112112222122112222121112112211212111221221121221111111111111111111", "positions_angstrom": [[3.617, 1.126, 7.593], [2.482, 10.414, 14.552], [10.138, 1.954, 12.096], [8.159, 0.093, 10.663], [2.63, 7.328, 5.766], [6.686, 4.802, 11.145], [1.968, 5.197, 16.074], [6.095, 4.151, 6.004], [6.425, 4.642, 12.689], [1.507, 3.139, 6.389], [9.418, 0.23, 6.22], [1.851, 8.306, 10.099], [2.141, 4.634, 6.15], [0.182, 6.115, 6.212], [6.217, 3.361, 10.441], [10.441, 2.784, 6.057], [6.279, 2.517, 6.194], [1.749, 6.162, 6.542], [7.219, 9.412, 7.072], [8.988, 1.961, 8.143], [3.142, 10.256, 12.958], [1.289, 9.336, 14.652], [2.459, 2.173, 5.492], [8.832, 9.543, 7.173], [8.578, 5.187, 14.268], [4.497, 8.372, 11.353], [8.299, 7.872, 10.641], [2.045, 7.832, 12.502], [9.32, 8.074, 6.777], [2.61, 7.685, 8.862], [4.846, 8.746, 6.533], [6.202, 2.205, 7.793], [6.778, 5.261, 6.994], [8.732, 9.259, 11.422], [9.443, 6.507, 7.148], [10.034, 1.693, 10.474], [7.389, 2.782, 14.473], [1.699, 2.822, 7.984], [9.465, 6.393, 8.78], [7.808, 2.2, 5.742], [0.896, 7.96, 11.318], [5.87, 6.171, 10.741], [3.26, 8.761, 6.31], [0.009, 6.606, 11.206], [5.09, 1.649, 5.477], [9.194, 1.832, 6.518], [2.97, 1.579, 10.034], [3.526, 8.653, 12.611], [9.324, 9.931, 8.672], [8.245, 5.229, 10.833], [3.969, 6.852, 9.176], [2.619, 8.9, 7.788], [6.53, 4.688, 8.494], [10.395, 9.204, 11.457], [8.785, 3.602, 14.11], [3.077, 2.262, 8.62], [6.088, 8.315, 7.439], [6.265, 6.781, 6.949], [9.102, 6.488, 10.329], [3.578, 3.12, 13.132], [3.602, 1.123, 5.962], [1.441, 5.403, 14.548], [8.343, 5.433, 6.649], [1.749, 6.509, 8.15], [9.811, 0.715, 13.059], [8.349, 8.91, 12.966], [5.746, 3.326, 8.871], [9.1, 0.868, 9.449], [5.147, 7.438, 10.128], [5.972, 8.356, 9.072], [3.092, 10.142, 5.46], [4.138, 3.494, 8.72], [1.257, 9.802, 19.823], [0.202, 8.219, 21.484], [0.251, 9.97, 23.439], [5.252, 7.486, 17.343], [1.617, 9.969, 21.964], [9.587, 7.756, 15.086], [9.951, 3.09, 15.157], [6.865, 2.962, 21.982], [10.472, 8.151, 19.421], [5.454, 1.217, 21.494], [6.776, 1.222, 15.604], [6.178, 10.238, 14.389], [9.457, 4.713, 23.074], [3.562, 5.344, 18.867], [8.309, 9.966, 23.504], [4.84, 3.869, 19.333], [3.992, 2.358, 18.4], [7.977, 4.712, 21.696], [9.514, 6.206, 19.3], [6.865, 6.463, 21.982], [3.052, 9.967, 23.498], [8.311, 6.466, 23.504], [1.616, 2.968, 21.961], [6.847, 9.793, 19.722], [2.835, 7.089, 18.279], [6.262, 10.046, 16.98], [1.475, 3.054, 19.865], [6.869, 9.964, 21.978], [9.56, 0.852, 18.781], [4.997, 2.121, 15.603], [5.495, 2.962, 23.455], [5.45, 4.712, 21.496], [1.615, 6.469, 21.964], [2.731, 8.219, 21.68], [0.947, 7.894, 17.726], [7.98, 8.214, 21.691], [9.455, 8.215, 23.074], [7.834, 4.847, 18.95], [6.723, 6.481, 19.817], [5.451, 8.208, 21.495], [8.31, 2.962, 23.508], [9.458, 1.216, 23.073], [5.496, 6.46, 23.455], [6.135, 5.94, 16.399], [0.2, 4.717, 21.482], [7.935, 10.397, 18.096], [5.042, 5.017, 15.167], [8.898, 0.268, 15.966], [0.253, 2.968, 23.44], [5.32, 8.954, 15.511], [6.777, 3.322, 19.882], [4.198, 4.716, 23.076], [5.495, 9.964, 23.445], [3.254, 1.88, 16.633], [0.848, 5.276, 17.27], [2.734, 1.216, 21.678], [8.074, 5.77, 17.084], [4.199, 8.215, 23.076], [2.612, 3.715, 16.05], [6.652, 7.455, 15.068], [0.862, 1.171, 19.338], [2.73, 4.721, 21.68], [0.251, 6.466, 23.44], [5.718, 8.181, 19.332], [0.205, 1.222, 21.482], [4.2, 1.215, 23.075], [3.55, 10.217, 15.8], [2.076, 1.447, 14.78], [7.982, 1.215, 21.688], [0.521, 4.75, 19.268], [3.053, 2.967, 23.491], [3.053, 6.469, 23.495], [3.963, 8.098, 14.06], [9.666, 2.121, 16.907], [9.206, 3.207, 12.583], [8.164, 7.039, 13.886], [9.717, 9.8, 14.41], [1.277, 1.569, 17.432], [2.013, 7.388, 14.546], [8.924, 8.584, 18.127], [9.501, 3.664, 18.554], [9.686, 6.965, 16.88], [7.641, 1.849, 17.344], [2.834, 6.573, 16.267], [2.943, 1.738, 11.857], [5.333, 3.584, 13.955], [1.467, 6.608, 19.834], [1.812, 3.354, 13.969], [6.005, 4.598, 17.923], [1.165, 2.433, 12.329], [3.808, 8.484, 19.208]]}, "run_times": ["melt and quench of 2 cells with the learned potential PET-MAD, 64 runs (163 atoms): 2,967 to 6,470 s each on 4 vCPUs (AMD EPYC, Intel Xeon).", "r²SCAN relaxation, 128 runs (163 atoms): 99 to 826 s each on 16 vCPUs (AMD EPYC, Intel Xeon).", "HSE06 single point, 4 runs (163 atoms): 669 to 952 s each on 16 vCPUs (Intel Xeon)."]}